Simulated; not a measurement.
{"formula": "PrTaO4", "space_group": "P2_1/c", "property": "band gap", "method": {"name": "HSE06, without phonons or spin–orbit coupling, but for the values that name the coupling", "program": "our DFT code"}, "notes": ["HSE06's band edges were sought on its k-mesh, at points where the ground state's bands lie at or near their edges, and where its own levels pointed to a narrower gap. So a place that symmetry doesn't fix is usually taken from those bands, and is only rough.", "Real 4f levels can lie within the gap, and absorb light below it.", "Coordinates of k are in the reciprocal axes of the conventional cell.", "The remaining notes are on the crystal's structure and ground state.", "A real form can lie above another if it is made at high pressure or temperature. DFT can also misrank two forms, as r²SCAN puts rutile above anatase, and hcp Co above bcc.", "Pr is calculated as trivalent, with its 4f electrons held in the core, so their moment and levels are left out. Its PAW file is pslibrary's, regenerated with an added f projector that was set by agreement with VASP.", "Pr's filled 4f level can really lie above the anions' bands, and narrow the gap greatly. Pr₂O₃'s measured optical gap is 3.9 eV (quoted by Boust et al., arXiv:2110.00400), while in our test HSE06 gave 5.3 with Pr's 4f shell frozen.", "The ground state's values with spin–orbit coupling are our DFT code's without it, plus the changes that VASP finds in r²SCAN, since our DFT code can't add it with our PAW files that hold 4f electrons in the core."], "caution": "The crystal's structure or ground state is in some doubt; see the notes after the results.", "structure": {"cell": {"a": 7.638, "b": 5.536, "c": 7.766, "beta": 100.51}, "sites": [["Pr", "4e", 0.1544, 0.2236, 0.4008], ["Ta", "4e", 0.334, 0.7324, 0.195], ["O", "4e", 0.1176, 0.5161, 0.17], ["O", "4e", 0.1684, 0.5107, 0.6321], ["O", "4e", 0.3336, 0.6562, 0.9457], ["O", "4e", 0.443, 0.0896, 0.7946]], "relaxed_in": "r²SCAN", "starting_structure": "a calculated one from the Materials Project"}, "values": {"band_gap_eV": 5.18, "gap_type": "indirect", "valence_top_at": "near k = (0.24, 0, −0.32)", "conduction_bottom_at": "zone-boundary point k = (0.5, 0.5, 0)", "least_direct_gap_eV": 5.3, "least_direct_gap_at": "Γ", "band_gap_with_spin_orbit_eV": 5.12, "least_direct_gap_with_spin_orbit_eV": 5.21}, "ground_state": {"method": "r²SCAN", "program": "our DFT code", "energy_above_hull_meV_per_atom": 14, "band_gap_eV": 4.11, "band_gap_with_spin_orbit_eV": 4.05, "magnetic_order_without_4f_moments": "none"}, "notes_on_the_results": {"notes": ["The gap with spin–orbit coupling is HSE06's, less the 0.06 eV that the coupling takes from the gap in VASP's r²SCAN on this structure. That is only an estimate. The least direct gap with it is estimated in the same way. The coupling can't be added in our DFT code, since our PAW files with 4f electrons in the core are only scalar-relativistic.", "The remaining notes are on the crystal's structure and ground state.", "The crystal lies 14 meV per atom above another structure of this formula, one built by analogy with a form of NdTaO₄, in space group P2/c."], "on_the_method": {"known_error": "In our tests on 35 oxides of early transition metals to which it gave over 4 eV, HSE06's gap was always wider than the measured one, mostly an edge of absorption, by 1.0 eV on average."}}, "run_times": {"this_property": ["Our DFT code, HSE06 single point with band energies (24 atoms, 18 k-points, bands at 8 k-points): 3.2 min on 16 vCPUs (Intel Xeon)."]}}